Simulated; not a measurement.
{"formula": "C2H10N2O8P2Zn2", "space_group": "C2/c", "property": "relaxed structure and formation energy", "method": {"name": "r²SCAN+rVV10", "program": "dft", "known_error": "On molecular and organic crystals with hydrogen in our tests, none with a Hubbard U, it put 14 formation energies 0.1 eV per atom below their measured enthalpies, and made volumes 5% too small, on average. Its competing phases and elements may have used any of our builds. Put on one zero, their energies agreed within 0.13 meV per atom in nine of ten, but about one magnetic run in fifty ended in another state."}, "notes": ["The hull is built from a list of measured and predicted phases of these elements, in the same method. Most of those were relaxed by a learned potential and then loosely by DFT, which in a few left the potential's cell as it was.", "The formation energy leaves out zero-point energy, which matters with so much hydrogen, and in our tests those of compounds rich in N–H bonds lay 0.06 to 0.19 eV per atom below their measured enthalpies.", "An organic compound can lie far above the hull and still keep, since its bonds change only over high barriers.", "The groups are judged by their atoms' distances, and leave out bonds to metals.", "A label such as H1 counts that element's sites, in the structure's order.", "The formation energy is relative to N₂ molecules, H₂ molecules, hcp Zn, graphite, black P (measured enthalpies usually start from red P or else from white P, which lies higher) and O₂ molecules.", "Our list of phases has no other structure of this formula, so none was compared.", "The gap in r²SCAN+rVV10 is typically 20 to 30% too narrow, by our tests."], "structure": {"cell": {"a": 14.634, "b": 8.638, "c": 9.962, "beta": 131.78}, "sites": [["N", "8f", 0.1203, 0.208, 0.2845], ["H", "8f", 0.0735, 0.2213, 0.1474], ["H", "8f", 0.1171, 0.3127, 0.33], ["H", "8f", 0.0983, 0.0284, 0.7964], ["H", "8f", 0.1092, 0.0836, 0.455], ["H", "8f", 0.2108, 0.1843, 0.3479], ["Zn", "8f", 0.1421, 0.3965, -0.0011], ["C", "8f", 0.0689, 0.0786, 0.3154], ["P", "8f", 0.1223, 0.3219, 0.6837], ["O", "8f", 0.0121, 0.2637, 0.9369], ["O", "8f", 0.1449, 0.4476, 0.8121], ["O", "8f", 0.142, 0.3884, 0.5601], ["O", "8f", 0.207, 0.1826, 0.7824]], "relaxed_in": "r²SCAN+rVV10", "before_relaxation": {"source": "a measured one from the Crystallography Open Database", "space_group": "C2/c", "cell": {"a": 14.772, "b": 8.827, "c": 10.107, "beta": 131.98}, "sites": [["N", "8f", 0.1179, 0.2116, 0.2854], ["H", "8f", 0.0895, 0.2076, 0.1752], ["H", "8f", 0.095, 0.2983, 0.3004], ["H", "8f", 0.0963, 0.0096, 0.8002], ["H", "8f", 0.1023, 0.0883, 0.4352], ["H", "8f", 0.1989, 0.2065, 0.3631], ["Zn", "8f", 0.1451, 0.3977, 0.0048], ["C", "8f", 0.0694, 0.0844, 0.3141], ["P", "8f", 0.1242, 0.3279, 0.6895], ["O", "8f", 0.0102, 0.2759, 0.9393], ["O", "8f", 0.1443, 0.4489, 0.8174], ["O", "8f", 0.1507, 0.3936, 0.577], ["O", "8f", 0.2039, 0.1899, 0.7856]]}}, "values": {"formation_energy_eV_per_atom": -1.214, "energy_above_hull_meV_per_atom": 47, "cohesive_energy_eV_per_atom": 4.35, "band_gap_eV": 4.9, "gap_is_direct": true, "least_direct_gap_eV": 4.9, "density_g_per_cm3": 2.71, "volume_Å3_per_atom": 9.03, "magnetic_order": "none", "covalent_groups_of_non_metals_per_formula_unit": {"C2H10N2": 1, "PO4": 2}, "dimensions_of_bonding": 3, "is_polar": false, "nearest_neighbours_Å": {"N–H": 1.03, "H–C": 1.09, "P–O": 1.53, "Zn–O": 1.92}, "neighbours": {"N": "3 H (1 at 1.03, 1 at 1.04 and 1 at 1.05 Å) and 1 C at 1.49 Å", "H1": "1 N at 1.05 Å, facing 1 O at 1.68 Å (N–H···O 172°)", "H2": "1 N at 1.03 Å, facing 1 O at 2.14 Å (N–H···O 139°)", "H3 and H4": "1 C at 1.09 Å", "H5": "1 N at 1.04 Å, facing 1 O at 1.80 Å (N–H···O 170°)", "Zn": "4 O (1 at 1.92, 2 at 1.94 and 1 at 1.96 Å) [ZnO₄ tetrahedron, angles 95 to 118°]", "C": "2 H at 1.09 Å (108° apart), 1 N at 1.49 Å and 1 C at 1.50 Å (N–C–C 113°)", "P": "4 O at 1.53 to 1.56 Å", "O1, O2, O3 and O4": "1 P at 1.53 to 1.56 Å and 1 Zn at 1.92 to 1.96 Å (P–O–Zn 120 to 147°)"}, "shortest_distances_of_other_pairs_Å": {"Zn–Zn": 3.8}, "lowest_mixture_of_other_formulas": [{"formula": "NH4ZnPO4", "space_group": "P6_3", "share_of_atoms": 0.846, "formation_energy_eV_per_atom": -1.46}, {"formula": "CH4", "space_group": "I-43m", "share_of_atoms": 0.096, "formation_energy_eV_per_atom": -0.258, "structure_is_from": "the Materials Project"}, {"formula": "C", "share_of_atoms": 0.058}], "energy_above_that_mixture_meV_per_atom": 47}, "measured": ["Measured at an unlisted temperature: a = 14.772 Å, b = 8.827 Å, c = 10.107 Å and β = 131.98° (Choudhury et al., Journal of Materials Chemistry, 2001; COD 7204961). The relaxed volume is 4.2% smaller. In the measured cell, the relaxed fractional coordinates put every atom but H within 0.14 Å of its measured place, and every H within 0.36 Å. A measured place of H is often rough, above all where it was found with X-rays, which hardly see H and put it too near the atom that it is bonded to.", "Measured: volume 9.42 Å³/atom (293 K, diffraction)."], "notes_on_the_results": {"notes": ["DFT reaches this structure both by itself and after a learned potential has taken the relaxation's first steps. No distortion of lower symmetry was looked for, except any that an order of spins or orbitals brings, so the crystal may be unstable against one.", "Through its 4 O, Zn shares corners with 4 P. Through its 4 O, P shares corners with 4 Zn. That count leaves out N and C.", "The relaxed crystal is itself among the listed phases, and the Materials Project or the COD lists a sample in its space group.", "No moments survive from a start with parallel spins.", "The band gap is direct, at Γ."]}, "run_times": {"relaxation_and_ground_state": ["The learned potential PET-MAD, first guess at the structure, which DFT may not use (52 atoms): 22 s on 4 vCPUs (AMD EPYC).", "r²SCAN+rVV10 single point, 2 runs (52 atoms, 24 k-points, spin-polarised): 14 s each on 16 vCPUs (AMD EPYC).", "r²SCAN+rVV10 relaxation, 4 runs (52 atoms): from 13 s (16 k-points, 6 steps) to 29 s (24 k-points, 11 steps) on 16 vCPUs (AMD EPYC), summing to 84 s.", "r²SCAN+rVV10 single point with band energies, 2 runs (52 atoms, 24 k-points): 8 s (bands at 5 k-points) and 25 s (bands at 73 k-points) on 16 vCPUs (AMD EPYC).", "Together these used 40 vCPU-minutes."]}}